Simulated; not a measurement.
{"formula": "Ti3Ru4Si", "space_group": "R-3m", "property": "orbital make-up of the electronic states", "method": {"name": "r²SCAN, with Löwdin's projections of the states", "program": "our DFT code", "known_error": "In our tests on 61 crystals, our DFT code and VASP agreed within 0.05 eV on a centre and 1 point on a share nine times in ten, but another choice of orbitals often changes a share by 10 to 60% of itself, and typically moves a centre by 0.1 eV, or by 0.3 for an early metal's d and 0.7 for a metal's p."}, "notes": ["Our DFT code projects the states on free atoms' orbitals, made orthogonal by Löwdin's method, and our own script averages over energy, so counts and shares are approximate.", "A shell's centre is the mean energy of the middle 80% of its filled states, over all its element's atoms, and its marks are the means around their 10% and 90% points. Its count includes its share of the bonds, so a formally empty shell has one too.", "Energies are from the Fermi level, and states are counted down to −12 eV, or −17 for Ti 3d and Si 3p. A shell may have gaps between its marks, so its centre is a mean and needn't be a level. Weight in a distant band can pull a mark far out, and the centre too.", "Densities of states are of both spins, and are converged to about 5%, except beside narrow peaks and in dips. Those at the Fermi level are averaged over about 0.1 eV, so beside a steep edge they take in its tail.", "The rest of the states lies in shells that aren't named, such as most elements' outer s, or in no orbital, as between the atoms. Most metals' empty p shells aren't projected on, so their neighbours' counts and shares take in part of that weight."], "caution": "The crystal's structure or ground state is in some doubt; see the notes after the results.", "structure": {"cell": {"a": 4.272, "c": 21.048}, "sites": [["Ti", "3a", 0, 0, 0], ["Ti", "6c", 0, 0, 0.2471], ["Ru", "6c", 0, 0, 0.1252], ["Ru", "6c", 0, 0, 0.3757], ["Si", "3b", 0, 0, 0.5]], "relaxed_in": "r²SCAN", "starting_structure": "a calculated one from the Alexandria database"}, "values": {"filled_shells": {"Ti 3d": {"electrons_per_atom": 2.7, "centre_eV": -2.63, "lower_mark_eV": -4.6, "upper_mark_eV": -0.8}, "Ru 4d": {"electrons_per_atom": 7.4, "centre_eV": -2.82, "lower_mark_eV": -4.7, "upper_mark_eV": -1.2}, "Si 3p": {"electrons_per_atom": 2.9, "centre_eV": -4.3, "lower_mark_eV": -6.0, "upper_mark_eV": -1.0}}, "states_at_the_fermi_level_per_eV_per_atom": 0.049, "mean_states_per_eV_per_atom_in_ranges_from_the_fermi_level": {"−1.5 to 0 eV": 0.68, "−0.3 to 0 eV": 0.13, "0 to 0.3 eV": 0.044, "0 to 1.5 eV": 0.61}, "shares_at_the_fermi_level_percent": {"Ti 3d": 45, "Si 3p": 19, "Ru 4d": 17, "the rest": 19}, "states_at_the_fermi_level_per_eV_per_atom_of_its_element": {"Ti 3d": 0.058, "Ru 4d": 0.017, "Si 3p": 0.075}}, "ground_state": {"method": "r²SCAN", "program": "our DFT code", "energy_above_hull_meV_per_atom": 13, "magnetic_order": "none"}, "notes_on_the_results": {"notes": ["Within 1.5 eV of the Fermi level the density of states, per eV and atom and averaged over about 0.1 eV, is highest (1.99) at the upper end of that range. Within 1.5 eV of the Fermi level it is lowest (0.033) at +0.05 eV.", "The remaining notes are on the crystal's structure and ground state.", "The ground state's bands, in r²SCAN, touch or overlap only slightly, and that functional can close a real gap."]}, "run_times": {"this_property": ["Our DFT code, r²SCAN single point with density of states (8 atoms, 10×10×10 k-mesh, 18×18×18 k-mesh for the density of states): 20 s on 16 vCPUs (AMD EPYC)."]}}